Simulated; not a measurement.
{"formula": "LaSc2ZrO", "space_group": "P4/mmm", "property": "optical response and colour of a metal", "method": {"name": "r²SCAN", "program": "dft", "known_error": "In our tests on 21 metals, its reflectance near 633 nm missed the measured one by 4 percentage points in the median, but by 19 to 28 in copper, TiN and AuAl₂, and in an earlier test by 38 in VN."}, "notes": ["The spectrum is that of independent particles, without local fields or spin–orbit coupling. The free electrons' damping isn't calculated, but taken as 0.1 eV. The transitions between bands are smeared by 0.1 eV, and their lifetimes, which would smooth peaks and dips, are left out.", "A reflectance is a flat surface's at normal incidence, and the colour is that of its mirror reflection in daylight. They and ε are means over polarisations. The film is free-standing and has that mean ε, and the sunlight is AM1.5G. The sphere is far smaller than the wavelength, and a value for a range is a mean over photon energy.", "These are the figures of the magnetic order that is given, and can change much with that order. The plasma energy and colour can be far off if the moments are false. r²SCAN misplaces the f levels of La, so the transitions from or to them are unreliable.", "The lowest plasmon is taken as the first energy at which ε₁ rises through zero with an ε₂ under 2, or under 5 if that zero is sharp. The strongest peak of energy loss can lie far higher. Over 8 eV ε₁ often grazes zero, so the plasmon can be many eV wide, and another zero could have counted. Its energy hasn't been tested against measurement."], "caution": "The crystal's structure or ground state is in some doubt; see the notes after the results.", "values": {"unscreened_plasma_energy_of_free_electrons_eV": 3.44, "least_unscreened_plasma_energy_over_polarisations_eV": 3.07, "polarisation_of_plasmon_and_onset": "across c", "lowest_plasmon_eV": 8.52, "interband_onset_eV": null, "reflectance_percent": {"450 nm": 56, "550 nm": 60, "633 nm": 59, "650 nm": 59}, "permittivity_at_633_nm": {"ε1": -5.1, "ε2": 19}, "interband_ε2": {"0.5 eV": 86, "0.75 eV": 46, "1 eV": 35, "1.25 eV": 27, "1.5 eV": 22, "2 eV": 19, "3 eV": 10, "5 eV": 7.8}, "plasmonic_quality_−ε1/ε2_at_633_nm": 0.26, "colour_CIELAB": {"L*": 81, "a*": -1, "b*": 2, "C*": 3}, "sunlight_absorbed_by_an_opaque_piece_percent": 38, "daylight_through_a_10_nm_film_percent": 25, "width_of_hyperbolic_range_eV": 0.0, "absorption_of_a_small_sphere_in_water_um2_per_um3": {"400 to 700 nm": 19, "700 to 1350 nm": 5.4}, "mean_interband_ε2_from_800_to_2500_nm": 39}, "structure": {"cell": {"a": 4.428, "c": 5.249}, "sites": [["La", "1a", 0, 0, 0], ["Sc", "2e", 0, 0.5, 0.5], ["Zr", "1c", 0.5, 0.5, 0], ["O", "1b", 0, 0, 0.5]], "relaxed_in": "r²SCAN", "starting_structure": "a calculated one from the Alexandria database"}, "ground_state": {"method": "r²SCAN", "program": "dft", "energy_above_hull_meV_per_atom": 110, "magnetic_order": "ferromagnetic", "kind_of_order_is_decided_in_this_method": false}, "notes_on_the_results": {"notes": ["The free electrons' plasma energy is 3.44 eV (3.6 across c and 3.1 along c). The plasmon is given for light polarised across c, where the crystal conducts best. With the transitions between bands, the lowest plasmon lies at 8.52 eV, where that polarisation's ε₁ rises through zero and ε₂, with the free electrons' part, is 1.1. By axis, the lowest plasmons are: none under 8 eV across c and 7.94 eV (a zero at 0.84 eV is too damped) along c.", "Up to 8 eV, the mean ε₂ of the transitions between bands has a local peak of 7.8 at 5.0 eV. For light polarised across c, the ε₂ of the transitions between bands is already over 1 at 0.3 eV, the lowest energy that is looked at, so no onset is given. A clear window, in which it stays under 1 just above the plasmon, is looked for only where the plasmon lies under 5 eV.", "Between 0.5 and 5 eV, a small sphere of it in water absorbs with its most prominent peak at 4.36 eV, where its cross-section for each volume is 70 μm² per μm³ and ε is −0.56 + 4.1i for the polarisation that absorbs most. The sphere's plasmon needs ε₁ near −3.5 and a small ε₂.", "From 4.44 eV to 4.85 eV, ε₁ is negative for one polarisation and positive for another, and that is the widest of several such stretches. But to count as hyperbolic it has to be larger in size than ε₂ in both, and no such range is 0.05 eV wide. Within that stretch it comes nearest at 4.53 eV, where ε is −1.1 + 6.0i across c and 0.82 + 4.4i along c.", "The remaining notes are on the crystal's structure and ground state.", "The magnetic order is undecided, since the lowest states are too close to rank with confidence. DFT often gives a metal weak moments that the real one lacks, so this one's may not be real."]}, "run_times": {"this_property": ["r²SCAN single point with independent-particle optics (5 atoms, 864 k-points, 84 bands, k·p interpolation between the k-points, spin-polarised): 2.1 min on 4 vCPUs (Intel Xeon)."]}}